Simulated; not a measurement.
{"property": "XPS core-level shifts at a defect", "host": "wurtzite GaN", "formula": "GaN", "space_group": "P6_3mc", "defect": "Cd on a site of Ga next to an interstitial H", "symbol": "Cd_Ga–H_i(0)", "charge": 0, "series": ["Core-level shifts of Cd in wurtzite GaN", "Core-level shifts of the host's atoms around a guest on a site of Ga next to an interstitial H in wurtzite GaN"], "method": "Every value is calculated by DFT, and not measured, in the plane-wave PAW program VASP 6.6.1. The cell has 156 sites, on a lattice from r²SCAN in our DFT code, with one mean-value k-point, a cutoff of 410 eV, a finer grid for the density than usual and the PAW files Cd, Ga_d_GW, H and N. The start is the lowest state of this charge in an earlier search of many sites, shapes and spins, in r²SCAN and HSE06. Its relaxation is in the meta-GGA r²SCAN, as a closed shell. That state's bonds, charges and core levels are used to choose at most three atoms, within 5.5 Å of the defect. On that structure, r²SCAN, the screened hybrid HSE06 and the GGA PBEsol give each one's binding energy as the difference of two total energies (ΔSCF), without and with a whole core hole. Its electron leaves the cell, the valence electrons relax, and the atoms and the other core electrons are held. The hole has no spin, and there is no spin–orbit coupling. Such an energy holds a constant of the PAW file, so only its shift is given, from a reference in the same supercell. Our own code aligns each cell with the perfect one by its far atoms' core levels, and takes out the potential of a charged defect's images, as Kumagai and Oba's point charges (Phys. Rev. B 89, 195205) in the crystal's calculated static permittivity. Bader charges are from critic2, with the smooth valence density summed in the whole density's basins, so they can differ from all-electron ones. The warm-ups start from neutral atoms' density, which in a charged cell draws a harmless warning from VASP's mixer (BRMIX).", "definitions": "A positive shift is to a higher binding energy. It's that between two peaks of one sample, with one Fermi level, in the limit of few defects. A defect that moves the Fermi level also moves all the peaks together, which isn't counted. A charged defect's own potential is counted, with no screening by free carriers or by a nearby defect of the other sign. The initial-state part is from the Kohn–Sham core level in the ground state, and the screening part is the rest, which is negative where the electrons screen the hole better than at the reference. The final state is the one that an SCF with a closed shell reached, and there are no satellites, widths or intensities. Few atoms lie beside a dilute defect, so a shift doesn't show that its peak could be seen. A small v is a vacancy.", "lab_check": "This method missed its lab check, whose mark was a mean miss of 25%. On 36 shifts of a host's atom with one or two known bonds changed, r²SCAN's mean miss was 0.63 eV, or 56% of the measured shifts' mean size (59% in HSE06 and 52% in PBEsol). Of the 34 that were measured at 0.3 eV or more, it gave 33 the right sign and 1 almost no shift, but it gave the smaller shift of Si–H in silicon the wrong sign. All are lines of O, C, Si, Ge or As, so no metal's line was checked, and none was measured at a lone defect in a bulk crystal. They are of the same bond at a surface, at an interface or in a film, where its strain, screening and charge differ. Our shift was too large in 13 of the 14 where our defect was charged (mostly O–H), and too small in 15 of the 22 where it was neutral. On 6 shifts between two forms of a guest, mostly in heavily doped or implanted samples, r²SCAN's mean miss was 2.55 eV (89%), with every sign right. Most of that miss is from two shifts in SiO₂ between forms of opposite charge, which it made about 2.5 times too large.", "known_error": "In our tests in r²SCAN, a cell about twice as large moved 35 shifts at 16 charged defects by a mean 0.02 eV (1.5% of their mean size) and at most 0.08, and 12 shifts at 6 neutral ones by a mean 0.04 eV (6%) and at most 0.15, at a deep defect in silicon. A cutoff of 600 eV with harder PAW files for the light elements moved 20 shifts by a mean 0.01 eV (0.7%). Like atoms' core levels in the perfect cells differ by up to 0.04 eV, and mostly by under 0.01, so a shift of under 0.1 eV means little. Searching 61 defects again, with three times the random moves, found a lower state at 7 of their 183 stable charges (4%).", "notes": ["H has no core level."], "lines": [{"line": "Cd 3d", "atom": "Cd1", "which": "the defect's own Cd", "neighbours_in_r²SCAN": "4 N at 2.16 to 2.36 Å", "Bader_charge_in_r²SCAN_e": 1.02, "against": "the line of Cd_Ga(-1) in the same crystal", "shift_eV": {"r²SCAN": 1.01, "HSE06": 1.02, "PBEsol": 0.95}, "agreement_between_methods": "The three methods agree on the sign. They span 0.07 eV, or 7% of their mean size.", "parts_in_r²SCAN_eV": {"initial_state": 0.93, "screening": 0.08}, "alignment_and_images_included_in_r²SCAN_eV": 0.35, "reference_sites_in_r²SCAN": [{"neighbours": "4 N at 2.18 Å", "Bader_charge_e": 0.98}]}, {"line": "N 1s", "atom": "N3", "which": "an N that is bonded to H, and is on or near a site of its own, 1.0 Å from the nearest part of the defect", "neighbours_in_r²SCAN": "1 H at 1.03 Å, 3 Ga at 1.99 to 2.00 Å and 1 Cd at 2.36 Å", "Bader_charge_in_r²SCAN_e": -1.55, "against": "the line of N in the perfect crystal", "shift_eV": {"r²SCAN": 0.93, "HSE06": 0.93, "PBEsol": 0.8}, "agreement_between_methods": "The three methods agree on the sign. They span 0.13 eV, or 15% of their mean size.", "parts_in_r²SCAN_eV": {"initial_state": 0.61, "screening": 0.32}, "alignment_and_images_included_in_r²SCAN_eV": 0.01, "reference_sites_in_r²SCAN": [{"neighbours": "4 Ga at 1.95 Å", "Bader_charge_e": -1.61}]}, {"line": "N 1s", "atom": "N7", "which": "of the N at and around the defect, the one with the largest negative initial-state shift, which is on or near a site of its own, 2.2 Å from the nearest part of the defect", "neighbours_in_r²SCAN": "3 Ga at 1.90 to 1.91 Å and 1 Cd at 2.16 Å", "Bader_charge_in_r²SCAN_e": -1.58, "against": "the line of N in the perfect crystal", "shift_eV": {"r²SCAN": -0.54, "HSE06": -0.54, "PBEsol": -0.49}, "agreement_between_methods": "The three methods agree on the sign. They span 0.05 eV, or 10% of their mean size.", "parts_in_r²SCAN_eV": {"initial_state": -0.49, "screening": -0.05}, "alignment_and_images_included_in_r²SCAN_eV": 0.01, "reference_sites_in_r²SCAN": [{"neighbours": "4 Ga at 1.95 Å", "Bader_charge_e": -1.61}]}], "structure_in_r²SCAN": {"shape": "One Cd lies on a 4-fold site of Ga, with 4 N at 2.16 to 2.36 Å. One H lies between the sites, with 1 N at 1.03 Å. Those two atoms are 3.39 Å apart.", "largest_force_eV_per_Å": 0.03, "triplet_above_the_closed_shell_at_this_structure_and_k_point_eV": 3.07, "nearest_and_most_shifted_atoms": {"columns": "atom, x, y and z (Å from the defect's middle), Bader charge (e), and initial-state shift (eV; Cd 3d, Ga 2p and N 1s) from its own site in the perfect crystal, or for one of the defect's own atoms from its reference", "rows": ["Cd1 -1.388 0.800 0.549 +1.02 +0.93", "H2 1.388 -0.800 -0.549 +0.40 –", "N3 0.543 -0.311 -0.230 -1.55 +0.61", "Ga4 1.898 0.881 0.612 +1.61 +0.33", "Ga5 0.182 -2.081 0.609 +1.61 +0.33", "Ga6 0.191 -0.109 -2.185 +1.61 +0.29", "N7 -3.135 -0.239 -0.173 -1.58 -0.49", "N8 -1.356 2.834 -0.170 -1.58 -0.49", "N9 -1.360 0.783 2.708 -1.58 -0.42", "N10 1.810 -2.903 -0.084 -1.62 +0.08", "N11 3.425 -0.114 -0.085 -1.62 +0.09", "Ga12 3.407 -1.967 0.560 +1.61 +0.13", "Ga13 1.799 -2.894 -2.050 +1.61 +0.12", "Ga14 3.409 -0.109 -2.052 +1.61 +0.13", "N15 0.207 -1.973 -2.708 -1.62 +0.08", "N16 1.814 0.809 -2.708 -1.61 +0.09", "N17 -1.408 0.814 -2.682 -1.61 +0.17"]}, "references": {"Cd_Ga(-1)": "One Cd lies on a 4-fold site of Ga, with 4 N at 2.18 Å."}, "primitive_cell_Å": ["3.1839 0.0000 0.0000", "-1.5920 2.7574 0.0000", "0.0000 0.0000 5.1846"], "supercell_matrix": [[3, -1, 1], [-2, -3, 2], [1, -2, -2]], "nearest_image_Å": 12.6}, "run_times": ["r²SCAN relaxation in VASP, with core levels and a triplet's single point, 2 runs (156 to 157 atoms): 757 to 1,542 s each on 16 vCPUs (AMD EPYC).", "r²SCAN relaxation of the perfect cell in VASP, with core levels (156 atoms): 701 s on 16 vCPUs (AMD EPYC).", "r²SCAN single point in VASP, and its Bader charges in critic2, 3 runs (156 to 157 atoms): 596 to 659 s each on 16 vCPUs (AMD EPYC, Intel Xeon).", "r²SCAN single points without a core hole and with each, in VASP, from a semilocal warm-up, 3 runs (156 to 157 atoms): 727 to 1,280 s each on 16 vCPUs (AMD EPYC).", "HSE06 single point without a core hole, in VASP, from a semilocal warm-up, 3 runs (156 to 157 atoms): 2,176 to 3,015 s each on 16 vCPUs (AMD EPYC).", "HSE06 single point with a core hole, in VASP, from a semilocal warm-up, 5 runs (156 to 157 atoms): 1,786 to 3,358 s each on 16 vCPUs (AMD EPYC, Intel Xeon).", "PBEsol single points without a core hole and with each, in VASP, from a semilocal warm-up, 3 runs (156 to 157 atoms): 472 to 1,349 s each on 16 vCPUs (AMD EPYC, Intel Xeon).", "PBEsol single point without a core hole, in VASP, from a semilocal warm-up (156 atoms): 181 s on 16 vCPUs (Intel Xeon)."]}